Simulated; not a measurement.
{"formula": "CoRu2Ga3", "space_group": "P4/mmm", "property": "electric field gradients and quadrupole couplings", "method": {"name": "r²SCAN", "program": "dft", "known_error": "In our tests on 74 crystals, none a known magnet or with a U, 83 quadrupole couplings lay typically 10% from the measured ones, but small ones can be far off, and in four salts with nearly degenerate d orbitals Fe's Mössbauer splittings were mostly 1.6 to 3 times too large."}, "notes": ["The gradients are those of the magnetic state, whose order, uneven filling of the orbitals or slight distortion can give a site a gradient or an asymmetry that the structure's symmetry forbids. An NQR line leaves out the hyperfine field of that order, which would split it.", "The remaining notes are on the crystal's structure and ground state.", "r²SCAN puts the magnetic metals Cr, Fe and Co too low in energy beside many of their compounds, so one that has been made can seem unstable, most of all where that element is among its competing phases.", "r²SCAN can give a metal moments that are too large, or that the real one lacks, and can choose the wrong order."], "caution": "Some of these results are doubtful; see the notes after them.", "values": {"sites": null}, "structure": {"cell": {"a": 2.967, "c": 8.819}, "sites": [["Co", "1a", 0, 0, 0], ["Ru", "2g", 0, 0, 0.326], ["Ga", "1d", 0.5, 0.5, 0.5], ["Ga", "2h", 0.5, 0.5, 0.1581]], "relaxed_in": "r²SCAN", "starting_structure": "a calculated one from the Alexandria database"}, "ground_state": {"method": "r²SCAN", "program": "dft", "energy_above_hull_meV_per_atom": 54, "magnetic_order": "antiferromagnetic"}, "notes_on_the_results": {"notes": ["The gradients are for atoms at rest. Vzz is the tensor's principal value of largest size, in 10²¹ V/m², and η its asymmetry. C_Q is the size of eQVzz/h, for ⁶⁹Ga, which has spin 3/2 and Q = +171 mb (Stone, IAEA, INDC(NDS)-0833, 2021). A site's number counts its element's sites in the structure's order. None is given as a value, since a gradient at Ga didn't settle.", "The gradient at Ga1 didn't settle, since its Vzz of about −0.26 changes by 0.08 on a coarser mesh of k-points.", "At Ga2, Vzz = −0.33 at right angles to c and η = 0.53, so ⁶⁹Ga has C_Q = 1.36 MHz and its NQR line at 0.712 MHz. A coarser mesh of k-points changes it by 14%.", "By Löwdin's projections, Ga2's p orbital along the axis of Vzz holds 0.77 electrons, and the two across it 0.76 each on average. These counts move charge from anions to cations, so they compare only between sites with like neighbours, and to about 0.03 electron. In our tests an imbalance of under 0.2 electron followed the gradient poorly.", "Vzz at other sites: Co −2.93, Ru −0.81. Vzz at Ru is unsure, since it changes much with the k-points.", "At another element's site that isn't called unsure, a coarser mesh of k-points may change the gradient by up to a quarter, or by 0.04 × 10²¹ V/m² where it is small.", "The remaining notes are on the crystal's structure and ground state.", "In its magnetic order, a distortion strains the crystal by up to 0.6%, which is averaged out in the structure that is given."]}, "run_times": {"this_property": ["r²SCAN single point with electric field gradients, 2 runs (12 atoms, spin-polarised): 28 s (528 k-points) and 88 s (1,188 k-points) on 16 vCPUs (AMD EPYC).", "r²SCAN single point (12 atoms, 528 k-points, spin-polarised): 56 s on 16 vCPUs (AMD EPYC).", "Together these used 46 vCPU-minutes."]}}